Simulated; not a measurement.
{"formula": "CaGeO3", "space_group": "Pnma", "property": "self-trapping of a carrier as a small polaron", "of": {"carrier": "electron"}, "method": {"name": "r²SCAN supercell at one k-point, searched from several distortions in PBEsol, with the carrier's self-interaction avoided by taking its energy from an orbital of the distorted, neutral cell and its forces from a run with a twentieth of it", "program": "VASP 6.6.1, with our DFT code for the permittivities", "known_error": "In 34 cases in oxides and halides, of which only three were free holes, it agreed with measurement on whether a carrier traps itself."}, "notes": ["A starting distortion around a single atom was calculated for Ge, and for no other element.", "The remaining notes are on the crystal's structure and ground state.", "A real form can lie above another if it is made at high pressure or temperature. DFT can also misrank two forms, as r²SCAN puts rutile above anatase, and hcp Co above bcc.", "The gap in r²SCAN is typically 20 to 30% too narrow, by our tests."], "structure": {"cell": {"a": 5.285, "b": 7.449, "c": 5.261}, "sites": [["Ca", "4c", 0.035, 0.25, 0.493], ["Ge", "4a", 0, 0, 0], ["O", "4c", 0.4882, 0.25, 0.5676], ["O", "8d", 0.2145, 0.5351, 0.7136]], "relaxed_in": "r²SCAN", "starting_structure": "a calculated one from the Materials Project"}, "values": {"trapping_energy_eV": 0.0}, "ground_state": {"method": "r²SCAN", "program": "our DFT code", "energy_above_hull_meV_per_atom": 65, "magnetic_order": "none"}, "notes_on_the_results": {"notes": ["The supercell has 80 atoms, and its images lie 10.5 Å apart. In that cell, at one mean-value k-point, away from Γ, VASP relaxed two starting distortions with PBEsol, in which none bound the electron, and then the likeliest of them with r²SCAN. In r²SCAN, at that k-point, the undistorted cell's lowest empty orbital is 55% on Ge and 45% on O, counting only what lies within spheres about the atoms, which would miss much of it if it is s-like.", "No self-trapped electron was found. From the likeliest starting structure it spread too far to count as localised in both functionals, even when the forces that it exerts on the atoms were artificially increased. So the trapping energy is given as 0. A large polaron, wider than the cell, isn't ruled out.", "The remaining notes are on the crystal's structure and ground state.", "The crystal lies 65 meV per atom above another structure of this formula, one from the Materials Project in space group I4_1/a."]}, "run_times": {"this_property": ["Our DFT code, r²SCAN single point (20 atoms, 54 k-points): 9 s on 4 vCPUs (AMD EPYC).", "Our DFT code, r²SCAN DFPT Γ-point phonons, permittivity and Born charges with their ground state (20 atoms, 72 k-points, further k-points of its own for the field's response): 61 s on 16 vCPUs (AMD EPYC).", "pydefect, finite-size charge corrections: 3 s on 4 vCPUs (Intel Xeon)."]}}